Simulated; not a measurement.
{"formula": "Sc8GeP3Te4", "space_group": "R-3m", "property": "optical response and colour of a metal", "method": {"name": "r²SCAN", "program": "dft", "known_error": "In our tests on 21 metals, its reflectance near 633 nm missed the measured one by 4 percentage points in the median, but by 19 to 28 in copper, TiN and AuAl₂, and in an earlier test by 38 in VN."}, "notes": ["The spectrum is that of independent particles, without local fields or spin–orbit coupling. The free electrons' damping isn't calculated, but taken as 0.1 eV. The transitions between bands are smeared by 0.1 eV, and their lifetimes, which would smooth peaks and dips, are left out.", "A reflectance is a flat surface's at normal incidence, and the colour is that of its mirror reflection in daylight. They and ε are means over polarisations. The film is free-standing and has that mean ε, and the sunlight is AM1.5G. The sphere is far smaller than the wavelength, and a value for a range is a mean over photon energy. The dip is the lowest clear local minimum from 390 to 750 nm, and its place is only rough.", "The lowest plasmon is taken as the first energy at which ε₁ rises through zero with an ε₂ under 2, or under 5 if that zero is sharp. The strongest peak of energy loss can lie far higher. Over 8 eV ε₁ often grazes zero, so the plasmon can be many eV wide, and another zero could have counted. Its energy hasn't been tested against measurement."], "structure": {"cell": {"a": 7.864, "c": 19.959}, "sites": [["Sc", "6c", 0, 0, 0.2646], ["Sc", "18h", 0.1653, 0.8347, 0.5965], ["Ge", "3a", 0, 0, 0], ["P", "9e", 0.5, 0, 0], ["Te", "3b", 0, 0, 0.5], ["Te", "9d", 0.5, 0, 0.5]], "relaxed_in": "r²SCAN", "starting_structure": "a calculated one from the Alexandria database"}, "values": {"unscreened_plasma_energy_of_free_electrons_eV": 3.37, "least_unscreened_plasma_energy_over_polarisations_eV": 2.19, "polarisation_of_plasmon_and_onset": "across c", "lowest_plasmon_eV": 17.0, "interband_onset_eV": null, "reflectance_percent": {"450 nm": 33, "550 nm": 34, "633 nm": 38, "650 nm": 38}, "permittivity_at_633_nm": {"ε1": 6.3, "ε2": 11}, "dip_in_reflectance": {"wavelength_nm": 460, "reflectance_percent": 33}, "interband_ε2": {"0.5 eV": 2.0, "0.75 eV": 1.4, "1 eV": 2.9, "1.25 eV": 5.4, "1.5 eV": 11, "2 eV": 11, "3 eV": 9.8, "5 eV": 8.6}, "colour_CIELAB": {"L*": 66, "a*": 3, "b*": 2, "C*": 3}, "sunlight_absorbed_by_an_opaque_piece_percent": 61, "daylight_through_a_10_nm_film_percent": 41, "width_of_hyperbolic_range_eV": 0.25, "absorption_of_a_small_sphere_in_water_um2_per_um3": {"400 to 700 nm": 13, "700 to 1350 nm": 6.9}, "mean_interband_ε2_from_800_to_2500_nm": 4.2}, "ground_state": {"method": "r²SCAN", "program": "dft", "energy_above_hull_meV_per_atom": 31, "magnetic_order": "none"}, "notes_on_the_results": {"notes": ["The free electrons' plasma energy is 3.37 eV (3.8 across c and 2.2 along c). The plasmon is given for light polarised across c, where the crystal conducts best. That polarisation's ε₁ first rises through zero at 1.01 eV, but with an ε₂ of 5.0 that is too damped to count as a plasmon. With such a loss a zero counts only if its width is under a fifth of its energy, and this one's width is 0.31 eV. The lowest zero that is sharp, or has little loss, is the plasmon at 17.00 eV. By axis, the lowest plasmons are: none under 8 eV (a zero at 1.01 eV is too damped) across c and 0.56 eV along c.", "Up to 8 eV, the mean ε₂ of the transitions between bands has local peaks of 12 at 1.7 eV and 11 at 3.4 eV. For light polarised across c, the ε₂ of the transitions between bands is already over 1 at 0.3 eV, the lowest energy that is looked at, so no onset is given. A clear window, in which it stays under 1 just above the plasmon, is looked for only where the plasmon lies under 5 eV.", "At 633 nm, depending on the polarisation, it reflects 36% across c and 42% along c, a contrast of 6 points.", "Between 0.5 and 5 eV, a small sphere of it in water absorbs with its most prominent peak at 0.92 eV, where its cross-section for each volume is 13 μm² per μm³ and ε is −3.2 + 5.1i for the polarisation that absorbs most. By 5 eV that cross-section has risen further, to 53. The sphere's plasmon needs ε₁ near −3.5 and a small ε₂.", "From 0.62 eV to 0.87 eV the crystal is hyperbolic: ε₁ is negative for one polarisation and positive for another, and in both larger in size than ε₂. The loss matters least at 0.70 eV, where ε is −18 + 5.7i across c and 6.5 + 2.0i along c. Its lower end is set by the positive ε₁, and just beyond it ε is 2.7 + 2.8i along c. Its upper end is set by the negative ε₁, and just beyond it ε is −4.9 + 5.0i across c."]}, "run_times": {"this_property": ["r²SCAN single point with independent-particle optics (16 atoms, 6×6×6 k-mesh, 233 bands, k·p interpolation between the k-points): 3.1 min on 4 vCPUs (AMD EPYC)."]}}